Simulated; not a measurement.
{"formula": "Ni3SnSe4", "space_group": "C2", "property": "Bader charges", "method": {"name": "r²SCAN, with Bader's analysis of the density", "program": "our DFT code", "known_error": "In our tests on over 100 crystals, our DFT code's and VASP's mean charges of an element differed by 0.01 e in the median, and by about 0.3 e at most, in perchlorates, where our DFT code's match a calculation with all the electrons."}, "notes": ["A Bader charge is not an oxidation state: in a salt it's usually smaller, and in an alloy it also counts how the atoms share the space.", "Our own script averages the atoms' charges, and gives any maximum of the density on a bond between two like atoms of a non-metal or metalloid to those atoms.", "Electrons between the atoms, as in an electride, count as an atom's unless the density has a maximum there.", "The values leave out spin–orbit coupling.", "The remaining notes are on the crystal's structure and ground state.", "Without a U, r²SCAN can turn an insulating sulfide or selenide with moments into a metal, as r²SCAN did GaV₄S₈ in our tests, though most such metals had no gap in HSE06 either."], "caution": "The crystal's structure or ground state is in some doubt; see the notes after the results.", "values": {"mean_charges_e": {"Ni": 0.43, "Sn": 1.1, "Se": -0.6}, "mean_basin_volumes_Å3": {"Ni": 14.3, "Sn": 22.4, "Se": 26.3}}, "structure": {"cell": {"a": 12.279, "b": 5.617, "c": 5.522, "beta": 116.38}, "sites": [["Ni", "2a", 0, 0, 0], ["Ni", "4c", 0.2395, 0.0082, 0.7415], ["Sn", "2b", 0, 0.4994, 0.5], ["Se", "4c", 0.1356, 0.7685, 0.9144], ["Se", "4c", 0.1369, 0.2365, 0.3507]], "relaxed_in": "r²SCAN", "starting_structure": "a calculated one from the Open Quantum Materials Database"}, "ground_state": {"method": "r²SCAN", "program": "our DFT code", "energy_above_hull_meV_per_atom": 112, "magnetic_order": "antiferromagnetic"}, "notes_on_the_results": {"notes": ["The remaining notes are on the crystal's structure and ground state.", "The crystal's relaxation began in space group I-42m with 8 atoms in the primitive cell, and didn't keep that symmetry.", "DFT often gives a metal weak moments that the real one lacks, so this one's may not be real."]}, "run_times": {"this_property": ["Our DFT code, r²SCAN single point with Bader charges (16 atoms, 300 k-points, spin-polarised): 5.0 min on 16 vCPUs (AMD EPYC)."]}}